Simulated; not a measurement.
{"formula": "Fe3Ni", "space_group": "Pm-3n", "property": "electric field gradients and quadrupole couplings", "method": {"name": "r²SCAN", "program": "dft", "known_error": "In our tests on 74 crystals, none a known magnet or with a U, 83 quadrupole couplings lay typically 10% from the measured ones, but small ones can be far off, and in four salts with nearly degenerate d orbitals Fe's Mössbauer splittings were mostly 1.6 to 3 times too large."}, "notes": ["The gradients are for atoms at rest. Vzz is the tensor's principal value of largest size.", "The gradients are those of the magnetic state, whose order, uneven filling of the orbitals or slight distortion can give a site a gradient or an asymmetry that the structure's symmetry forbids. Where it makes a site's atoms differ, the largest is given.", "The remaining notes are on the crystal's structure and ground state.", "r²SCAN puts the magnetic metals Cr, Fe and Co too low in energy beside many of their compounds, so one that has been made can seem unstable, most of all where that element is among its competing phases.", "r²SCAN can give a metal moments that are too large, or that the real one lacks, and can choose the wrong order."], "values": {"sites": {"Fe": {"Vzz_1e21_V_per_m2": -4.16, "asymmetry": 0.0, "Vzz_axis": "along ⟨100⟩ (towards a neighbouring Fe)"}, "Ni": {"Vzz_1e21_V_per_m2": 0.0}}}, "structure": {"cell": {"a": 4.538}, "sites": [["Fe", "6c", 0.25, 0, 0.5], ["Ni", "2a", 0, 0, 0]], "relaxed_in": "r²SCAN", "starting_structure": "a calculated one from the Alexandria database"}, "ground_state": {"method": "r²SCAN", "program": "dft", "energy_above_hull_meV_per_atom": 40, "magnetic_order": "ferromagnetic"}, "notes_on_the_results": {"notes": ["Among the atoms of Fe, Vzz lies along 3 different directions.", "By Löwdin's projections, Fe's d orbitals hold 6.73 electrons, and dxy + dx²−y² − (dxz + dyz)/2 − dz² is −0.22, with z along the axis of Vzz. These counts move charge from anions to cations, so they compare only between sites with like neighbours, and to about 0.03 electron. A positive imbalance makes Vzz more positive, but uneven p orbitals, which aren't counted, often outweigh it.", "The remaining notes are on the crystal's structure and ground state.", "Another structure of this formula, one built by analogy with a form of Fe₃Co, in space group P4/mmm, lies 15 meV per atom below the crystal."]}, "run_times": {"this_property": ["r²SCAN single point with electric field gradients (8 atoms, 4,394 k-points, spin-polarised): 35 s on 16 vCPUs (Intel Xeon).", "r²SCAN single point with electric field gradients (8 atoms, 2,048 k-points, spin-polarised): 52 s on 4 vCPUs (Intel Xeon).", "r²SCAN single point (8 atoms, 11×11×11 k-mesh, spin-polarised): 55 s on 4 vCPUs (Intel Xeon).", "Together these used 16 vCPU-minutes."]}}